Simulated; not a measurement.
{"formula": "NbCoNi2", "space_group": "P4/mmm", "property": "magnetic ground state among collinear orders", "method": {"name": "r²SCAN", "program": "dft", "known_error": "On metals of V to Ni other than oxides and halides in our tests, it told rightly whether a magnet has a net moment or is an antiferromagnet in 82 of 96, made strong magnets' net moments 14% too large on average, and gave moments to 13 of 22 that have no magnetic order. Its competing phases and elements may have used any of our builds. Put on one zero, their energies agreed within 0.13 meV per atom in nine of ten, but about one magnetic run in fifty ended in another state."}, "notes": ["r²SCAN puts the magnetic metals Cr, Fe and Co too low in energy beside many of their compounds, so one that has been made can seem unstable, most of all where that element is among its competing phases."], "structure": {"cell": {"a": 3.565, "c": 3.746}, "sites": [["Nb", "1a", 0, 0, 0], ["Co", "1c", 0.5, 0.5, 0], ["Ni", "2e", 0, 0.5, 0.5]], "relaxed_in": "r²SCAN", "starting_structure": "a calculated one from the Alexandria database"}, "values": {"magnetic_order": "none", "kind_of_order_is_decided_in_this_method": true, "net_moment_μB_per_formula_unit": 0.0}, "ground_state": {"method": "r²SCAN", "program": "dft", "energy_above_hull_meV_per_atom": 50}, "notes_on_the_results": {"notes": ["Another structure of this formula, one built by analogy with a form of TaCoNi₂, in space group Amm2, lies 36 meV per atom below the crystal.", "No lower state came from starting with parallel or opposed spins."]}}